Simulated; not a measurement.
{"material": "amorphous SiO₂/largely crystalline HfO₂ with an oxide layer of 75% Al and 25% W", "family": "dipole layers between amorphous silica and largely crystalline hafnia", "design": {"dopant": "W", "codopant": "Al", "share": 75}, "added_cations_1e14_per_cm2": {"Al": 5.44, "W": 1.81}, "method": "Learned potentials made this structure. NEP89 quenched the two films, and PET-MAD relaxed them, and then, with every mass set to 25 u, melted the middle of the stack at 5000 K, held it at 3200 K for 4.5 ps, cooled it to 1400 K in 9 ps and then to 100 K, and relaxed it. r²SCAN at 500 eV (PAW, Γ point, dipole correction) then relaxed it for up to 12 steps, towards 0.12 eV/Å. Atoms tagged 0 stayed where the potentials put them, and those tagged 2 moved as one body. The undoped stacks' and crystalline oxides' values were calculated beforehand in the DFT code, with the same PAW files. A threshold shift is the vacuum step of a blank, which is the same stack with a layer of HfO₂, less this stack's.", "check_against_measurements": "This method missed its check: for six elements, differences between mean shifts were 0.32 V off, where 0.25 was allowed and predicting no change gives 0.44. That supports a large change's direction, and not its size. The other quantities are unchecked. Measured with Al alone, in other stacks: +40 mV for each 10¹⁴/cm² (Suarez-Segovia et al., IEEE Electron Device Letters), and +0.12 V for 0.56 nm of its oxide (Zheng et al., IEEE Transactions on Electron Devices, 2022). No measured shift was compared for W.", "limits": "There is no silicon channel, gate metal or fixed charge, and the layer was put at the interface by hand. The potentials have no explicit long-range electrostatics. PET-MAD's energies favour large dipoles more than r²SCAN's do, so it probably exaggerates differences between layers. The slab's free faces can set its gap. The melt's height is fixed by an assumed volume for each oxide, which the added thickness mostly repeats.", "note": "This is one small glass. Its step scatters from glass to glass by 0.6 to 1.2 V, depending on the layer, so only the mean of many is a prediction. A state's shares are as the DFT code divides it among the atoms, and another division would give other shares.", "zero_of_the_shifts": "The blank only adds HfO₂ to HfO₂, which should shift nothing, yet its vacuum step lies 0.26 ± 0.05 V from that of the stack with no layer, for an unknown cause. So the zero of these shifts is unsure by about that much, and those from the blank were mostly more negative than the measured ones.", "threshold_shift_of_all_cells_V": {"mean": 0.065, "standard_error": 0.077, "cells": 125, "mean_from_the_stack_with_no_layer": 0.329}, "r2SCAN": {"vacuum_step_hafnia_less_silica_eV": -1.313, "slab_gap_eV": 3.358, "highest_filled_state_shares": {"O": 0.95, "Si": 0.01, "Hf": 0.0, "W": 0.0, "Al": 0.04}, "lowest_empty_state_shares": {"O": 0.39, "Si": 0.02, "Hf": 0.0, "W": 0.58, "Al": 0.01}, "threshold_shift_V": -0.102, "largest_force_left_eV_per_angstrom": 0.067, "dopants": {"Al": {"effective_coordination_number": 3.99, "oxygen_bond_angstrom": 1.782, "share_of_its_oxygens_on_Si": 0.45, "share_of_its_oxygens_on_Hf": 0.3}, "W": {"effective_coordination_number": 4.8, "oxygen_bond_angstrom": 1.859, "share_of_its_oxygens_on_Si": 0.27, "share_of_its_oxygens_on_Hf": 0.36}}, "Si_O_Si_bridges": 42, "oxygens_on_one_Si": 12, "O_O_bonds": 0}, "structure_from_the_learned_potentials": {"cell_angstrom": [10.5, 10.5, 29.0], "elements": "O O O O O Si Si O Si Si Si O Si Si O O O Si O Si Si O O Si Si Si O O O O O Si O O O O O O O O Si O O O Si O O O O O O O O Si O O O Si Si O Si Si Si O Si O Si O O O O O Hf O O O Hf O Hf O O O O O O O Hf O O O Hf Hf O O O O Hf O O O O O O Hf Hf O Hf O Hf O O Hf O O Hf Hf O O Hf O Hf O Hf O Hf O Hf O O Hf O Hf O O Hf O O O O O O O Hf Hf W Al O Al O O Al W O O O O O O O O O Al Al O O Al O", "tags": "10101100000011110010110100110001001100111010000101011100101101001011011021122222121211221221222121211111111222211122211221121112221212122121121111111111111111111111111", "positions_angstrom": [[0.422, 6.411, 11.728], [6.463, 9.793, 5.282], [8.377, 5.573, 12.376], [7.145, 3.904, 5.662], [5.781, 5.351, 12.638], [9.512, 0.755, 9.112], [5.062, 9.721, 6.12], [4.737, 3.018, 6.206], [2.286, 0.317, 6.199], [1.471, 7.931, 7.468], [6.609, 5.971, 8.555], [3.157, 4.156, 7.936], [1.968, 6.754, 11.336], [9.873, 5.152, 11.802], [1.288, 8.223, 9.009], [4.032, 5.158, 14.672], [5.326, 6.929, 8.18], [5.747, 4.28, 6.397], [1.99, 8.433, 11.24], [3.699, 2.698, 7.395], [1.466, 9.472, 10.033], [4.262, 1.313, 11.336], [3.79, 0.089, 5.563], [4.366, 6.178, 13.494], [8.681, 3.822, 6.23], [6.807, 9.943, 8.549], [10.476, 10.196, 9.941], [6.224, 9.844, 13.018], [4.597, 8.189, 6.01], [6.177, 4.528, 7.948], [0.676, 4.201, 8.574], [3.466, 1.569, 9.916], [8.748, 3.639, 7.85], [8.982, 10.395, 5.342], [0.073, 4.04, 12.667], [6.751, 5.832, 10.164], [1.889, 9.407, 6.911], [8.011, 6.479, 7.834], [9.801, 2.2, 9.787], [7.874, 0.597, 9.057], [2.168, 4.296, 9.226], [4.516, 2.015, 8.614], [2.029, 1.791, 12.53], [9.978, 0.842, 7.559], [9.97, 1.032, 5.943], [5.452, 10.163, 7.659], [8.366, 7.775, 5.52], [2.514, 2.915, 10.055], [2.732, 6.909, 7.216], [9.124, 9.575, 13.698], [0.962, 0.732, 5.335], [4.399, 2.932, 13.397], [2.568, 0.17, 9.725], [8.615, 9.584, 15.226], [9.45, 2.54, 5.583], [2.49, 1.681, 7.073], [7.04, 7.738, 11.904], [7.912, 9.303, 5.861], [6.863, 9.32, 11.585], [6.331, 9.327, 10.017], [9.066, 6.73, 6.574], [7.019, 6.148, 11.726], [4.341, 6.862, 6.871], [4.889, 5.607, 5.966], [3.574, 1.549, 12.833], [9.337, 5.275, 5.892], [9.753, 3.675, 9.123], [8.12, 10.403, 11.569], [0.046, 7.358, 6.904], [2.33, 5.682, 10.094], [9.395, 4.7, 10.306], [7.828, 9.237, 7.494], [9.501, 9.502, 22.178], [9.206, 2.615, 20.012], [4.074, 4.345, 18.105], [0.114, 0.752, 21.899], [6.833, 7.751, 23.269], [5.681, 2.501, 23.709], [4.242, 2.5, 22.189], [2.873, 9.493, 23.651], [9.19, 9.36, 19.932], [0.429, 6.002, 23.714], [6.252, 0.747, 18.07], [5.682, 6.005, 23.709], [6.438, 5.771, 16.708], [6.563, 2.52, 19.889], [6.833, 4.252, 23.274], [2.872, 5.996, 23.662], [3.949, 9.564, 19.956], [0.115, 4.25, 21.902], [9.498, 2.502, 22.181], [2.49, 7.795, 19.583], [2.836, 0.75, 21.704], [5.362, 4.25, 21.893], [2.873, 2.492, 23.668], [3.859, 7.746, 18.056], [9.5, 6.002, 22.177], [3.92, 2.42, 19.891], [0.43, 2.499, 23.718], [3.725, 0.629, 17.756], [4.407, 2.451, 16.124], [7.41, 8.43, 15.382], [8.855, 7.4, 17.934], [5.112, 2.449, 18.194], [10.45, 6.021, 18.486], [6.812, 3.518, 17.676], [10.392, 9.634, 18.251], [5.363, 7.748, 21.883], [4.244, 5.998, 22.188], [2.839, 7.738, 21.703], [8.12, 2.505, 23.646], [7.758, 7.757, 19.617], [7.133, 2.211, 12.821], [3.941, 6.029, 20.046], [1.581, 7.747, 23.288], [1.58, 4.247, 23.294], [8.089, 4.252, 21.69], [1.068, 4.318, 18.041], [5.102, 6.128, 18.235], [8.089, 0.756, 21.689], [6.83, 0.752, 23.272], [9.205, 6.061, 20.108], [2.49, 0.772, 19.496], [8.12, 9.502, 23.639], [2.559, 4.276, 19.551], [1.401, 2.521, 19.752], [7.663, 0.773, 19.601], [2.837, 4.239, 21.71], [0.43, 9.499, 23.716], [4.246, 9.498, 22.18], [9.067, 0.84, 18.22], [1.582, 0.748, 23.29], [1.418, 9.573, 19.773], [0.117, 7.752, 21.894], [7.724, 4.17, 19.652], [5.682, 9.502, 23.702], [8.121, 6.005, 23.641], [1.435, 6.011, 19.886], [8.091, 7.749, 21.687], [6.628, 9.485, 19.824], [6.426, 7.916, 17.906], [5.36, 0.752, 21.887], [10.374, 2.535, 18.285], [5.17, 9.506, 18.264], [7.951, 4.197, 16.282], [3.497, 3.521, 14.974], [4.97, 7.539, 14.023], [4.1, 0.707, 15.849], [0.948, 7.776, 18.109], [8.747, 5.787, 15.872], [5.771, 8.968, 14.554], [8.298, 0.818, 13.208], [9.243, 2.968, 16.243], [6.934, 3.831, 14.835], [3.769, 0.564, 14.111], [5.072, 9.739, 16.003], [6.625, 5.918, 19.592], [9.832, 1.659, 13.349], [9.699, 9.441, 16.352], [7.782, 0.545, 15.029], [9.025, 4.467, 18.145], [6.072, 3.543, 13.346], [0.877, 2.724, 13.447], [3.147, 6.384, 12.433], [1.84, 3.118, 14.842], [7.611, 7.109, 16.633], [1.037, 0.826, 17.945]]}, "structure_after_r2SCAN": {"cell_angstrom": [10.5, 10.5, 29.0], "elements": "O O O O O Si Si O Si Si Si O Si Si O O O Si O Si Si O O Si Si Si O O O O O Si O O O O O O O O Si O O O Si O O O O O O O O Si O O O Si Si O Si Si Si O Si O Si O O O O O Hf O O O Hf O Hf O O O O O O O Hf O O O Hf Hf O O O O Hf O O O O O O Hf Hf O Hf O Hf O O Hf O O Hf Hf O O Hf O Hf O Hf O Hf O Hf O O Hf O Hf O O Hf O O O O O O O Hf Hf W Al O Al O O Al W O O O O O O O O O Al Al O O Al O", "tags": "10101100000011110010110100110001001100111010000101011100101101001011011021122222121211221221222121211111111222211122211221121112221212122121121111111111111111111111111", "positions_angstrom": [[0.324, 6.546, 11.588], [6.463, 9.793, 5.282], [8.325, 5.662, 12.332], [7.145, 3.904, 5.662], [5.672, 5.487, 12.552], [9.477, 0.788, 9.1], [5.062, 9.721, 6.12], [4.737, 3.018, 6.206], [2.286, 0.317, 6.199], [1.471, 7.931, 7.468], [6.609, 5.971, 8.555], [3.157, 4.156, 7.936], [1.891, 6.837, 11.246], [9.805, 5.272, 11.712], [1.254, 8.245, 9.0], [3.91, 5.301, 14.578], [5.326, 6.929, 8.18], [5.747, 4.28, 6.397], [1.954, 8.516, 11.21], [3.699, 2.698, 7.395], [1.415, 9.52, 10.0], [4.187, 1.321, 11.275], [3.79, 0.089, 5.563], [4.26, 6.309, 13.397], [8.681, 3.822, 6.23], [6.807, 9.943, 8.549], [10.421, 10.218, 9.929], [6.059, 9.988, 12.859], [4.597, 8.189, 6.01], [6.177, 4.528, 7.948], [0.676, 4.201, 8.574], [3.421, 1.582, 9.858], [8.748, 3.639, 7.85], [8.982, 10.395, 5.342], [0.061, 4.189, 12.556], [6.73, 5.888, 10.157], [1.889, 9.407, 6.911], [8.011, 6.479, 7.834], [9.765, 2.227, 9.791], [7.84, 0.639, 9.002], [2.162, 4.322, 9.21], [4.516, 2.015, 8.614], [1.872, 1.844, 12.38], [9.978, 0.842, 7.559], [9.97, 1.032, 5.943], [5.452, 10.163, 7.659], [8.366, 7.775, 5.52], [2.506, 2.944, 10.03], [2.732, 6.909, 7.216], [8.932, 9.728, 13.49], [0.962, 0.732, 5.335], [4.198, 3.076, 13.2], [2.51, 0.205, 9.643], [8.42, 9.759, 15.007], [9.45, 2.54, 5.583], [2.49, 1.681, 7.073], [7.003, 7.833, 11.902], [7.912, 9.303, 5.861], [6.785, 9.393, 11.524], [6.284, 9.314, 9.965], [9.066, 6.73, 6.574], [6.966, 6.25, 11.707], [4.341, 6.862, 6.871], [4.889, 5.607, 5.966], [3.419, 1.645, 12.695], [9.337, 5.275, 5.892], [9.743, 3.698, 9.116], [7.998, 10.522, 11.422], [0.046, 7.358, 6.904], [2.286, 5.728, 10.042], [9.328, 4.768, 10.236], [7.828, 9.237, 7.494], [9.091, 9.771, 21.882], [8.821, 2.865, 19.702], [3.738, 4.578, 17.799], [-0.296, 1.021, 21.603], [6.422, 8.02, 22.974], [5.271, 2.77, 23.413], [3.832, 2.769, 21.893], [2.463, 9.762, 23.355], [8.811, 9.632, 19.657], [0.019, 6.271, 23.419], [5.903, 0.989, 17.817], [5.272, 6.274, 23.413], [6.186, 5.959, 16.484], [6.187, 2.781, 19.632], [6.423, 4.521, 22.979], [2.462, 6.265, 23.367], [3.57, 9.813, 19.683], [-0.296, 4.519, 21.606], [9.088, 2.771, 21.885], [2.14, 8.048, 19.289], [2.426, 1.019, 21.408], [4.952, 4.519, 21.597], [2.463, 2.761, 23.372], [3.523, 7.991, 17.772], [9.09, 6.271, 21.882], [3.542, 2.679, 19.611], [0.019, 2.768, 23.422], [3.38, 0.842, 17.487], [4.256, 2.609, 15.889], [7.177, 8.664, 15.174], [8.534, 7.679, 17.664], [4.805, 2.703, 17.959], [10.114, 6.289, 18.208], [6.535, 3.714, 17.412], [10.062, 9.893, 18.012], [4.953, 8.017, 21.587], [3.834, 6.267, 21.892], [2.429, 8.007, 21.407], [7.71, 2.774, 23.351], [7.4, 7.999, 19.332], [6.964, 2.365, 12.588], [3.57, 6.287, 19.731], [1.171, 8.016, 22.992], [1.17, 4.516, 22.998], [7.679, 4.521, 21.394], [0.724, 4.585, 17.744], [4.756, 6.369, 17.943], [7.679, 1.025, 21.394], [6.42, 1.021, 22.976], [8.839, 6.339, 19.818], [2.132, 1.033, 19.214], [7.71, 9.771, 23.343], [2.194, 4.529, 19.246], [1.033, 2.789, 19.465], [7.316, 1.024, 19.307], [2.427, 4.508, 21.414], [0.02, 9.768, 23.42], [3.836, 9.767, 21.885], [8.725, 1.073, 17.92], [1.172, 1.017, 22.994], [1.053, 9.835, 19.506], [-0.293, 8.021, 21.598], [7.36, 4.421, 19.367], [5.272, 9.771, 23.406], [7.711, 6.274, 23.346], [1.073, 6.26, 19.613], [7.681, 8.018, 21.391], [6.268, 9.726, 19.551], [6.085, 8.132, 17.631], [4.95, 1.021, 21.591], [10.033, 2.778, 17.987], [4.839, 9.726, 18.023], [7.694, 4.433, 16.05], [3.336, 3.678, 14.797], [4.824, 7.692, 13.896], [3.869, 0.884, 15.677], [0.628, 8.029, 17.842], [8.455, 6.028, 15.587], [5.545, 9.175, 14.384], [8.149, 1.0, 13.01], [9.031, 3.23, 16.01], [6.7, 3.959, 14.627], [3.615, 0.664, 13.957], [4.839, 9.92, 15.829], [6.254, 6.16, 19.317], [9.693, 1.819, 13.151], [9.536, 9.633, 16.091], [7.644, 0.75, 14.817], [8.677, 4.766, 17.877], [5.878, 3.646, 13.142], [0.756, 2.811, 13.302], [3.042, 6.454, 12.347], [1.704, 3.204, 14.699], [7.318, 7.321, 16.379], [0.7, 1.088, 17.668]]}, "run_times": ["melt and quench of 2 cells with the learned potential PET-MAD, 64 runs (167 atoms): 2,477 to 5,431 s each on 4 vCPUs (AMD EPYC, Intel Xeon).", "r²SCAN relaxation, 128 runs (167 atoms): 90 to 1,024 s each on 16 vCPUs (AMD EPYC, Intel Xeon).", "HSE06 single point, 4 runs (167 atoms): 403 to 511 s each on 16 vCPUs (AMD EPYC)."]}